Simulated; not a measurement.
{"formula": "Tb2Si2O7", "space_group": "P-1", "property": "refractive index and optical absorption", "method": {"name": "r²SCAN by independent particles, moved to HSE06's gap, without excitons, local fields, phonons or spin–orbit coupling", "program": "our DFT code", "known_error": "We have no test with 4f electrons held in the core, and in our tests on 54 other crystals with direct gaps over 1.2 eV, it missed the refractive index measured below the gap by 3% on average."}, "notes": ["The 4f electrons of Tb are held in the core, so every transition from or to them is missing, and the real crystal can absorb light below these onsets.", "The onsets share the error of HSE06's gap. In our tests on 19 crystals other than halides to which it gave over 6 eV, HSE06 missed the measured gap, mostly an edge of absorption, by 0.65 eV on average, and was usually too narrow.", "The remaining notes are on the crystal's structure and ground state.", "Tb is calculated as trivalent, with its 4f electrons held in the core, so their moment and levels are left out. Its PAW file is pslibrary's, regenerated with an added f projector that was set by agreement with VASP.", "Tb's filled 4f level can really lie above the anions' bands, and narrow the gap greatly.", "The gap in r²SCAN is usually too narrow, unless a real 4f level lies inside it."], "structure": {"cell": {"a": 6.628, "b": 6.655, "c": 12.049, "alpha": 94.2, "beta": 90.87, "gamma": 91.72}, "sites": [["Tb", "2i", 0.0513, 0.326, 0.1158], ["Tb", "2i", 0.1171, 0.0886, 0.3591], ["Tb", "2i", 0.3268, 0.8264, 0.1085], ["Tb", "2i", 0.369, 0.225, 0.632], ["Si", "2i", 0.1451, 0.6249, 0.3821], ["Si", "2i", 0.1549, 0.1503, 0.8839], ["Si", "2i", 0.3766, 0.7281, 0.5955], ["Si", "2i", 0.4886, 0.6676, 0.8254], ["O", "2i", 0.0009, 0.3347, 0.918], ["O", "2i", 0.0018, 0.9894, 0.8145], ["O", "2i", 0.0358, 0.2301, 0.5733], ["O", "2i", 0.0745, 0.4174, 0.3139], ["O", "2i", 0.2273, 0.9075, 0.6228], ["O", "2i", 0.2308, 0.0856, 0.0035], ["O", "2i", 0.2877, 0.7789, 0.314], ["O", "2i", 0.2885, 0.5747, 0.4909], ["O", "2i", 0.3015, 0.7094, 0.9064], ["O", "2i", 0.3482, 0.2114, 0.8137], ["O", "2i", 0.3565, 0.4879, 0.1261], ["O", "2i", 0.3784, 0.1385, 0.2108], ["O", "2i", 0.4001, 0.5733, 0.696], ["O", "2i", 0.4155, 0.1717, 0.4458]], "relaxed_in": "r²SCAN", "starting_structure": "a measured one from the Crystallography Open Database"}, "values": {"refractive_index_at_long_wavelengths": 1.78, "electronic_permittivity": 3.16, "refractive_index_at_589_nm": 1.79, "refractive_index_at_589_nm_by_polarisation": {"at 33° from c": 1.78, "at 18° from b": 1.79, "at 38° from a": 1.81}, "birefringence_at_long_wavelengths": 0.029, "birefringence_at_589_nm": 0.03, "abbe_number": 64, "onset_of_direct_absorption_at_1_per_μm_eV": 6.93, "onset_above_band_gap_eV": 0.47, "onset_of_direct_absorption_at_10_per_μm_eV": 7.64, "direct_absorption_at_589_nm_per_μm": 0, "efficiency_of_an_ideal_solar_cell_0.5_μm_thick_by_direct_absorption_percent": 0.0}, "ground_state": {"method": "r²SCAN", "program": "our DFT code", "energy_above_hull_meV_per_atom": 0, "magnetic_order_without_4f_moments": "none"}, "notes_on_the_results": {"notes": ["Every transition is moved up by 1.07 eV, which makes the least direct gap 6.59 eV, as in HSE06. The band gap in HSE06 is 6.45 eV, and without phonons nothing is absorbed between the two.", "The transition across r²SCAN's least direct gap, at Γ, is forbidden or nearly so: its Kane energy 2|p|²/m is under 0.01 eV. The first transition at that point whose mean Kane energy is 1 eV or more lies 1.06 eV higher.", "Direct absorption that is under 1 per μm, but can still matter in a thick piece, begins at the least direct gap of 6.59 eV.", "Some polarisation reaches 1 per μm at 6.87 eV, and at 7.15 eV all of them do, a spread of 0.28 eV. The first polarisation lies at 36° from b and the last at 3° from c, 68° apart.", "Up to 14 eV, the mean ε₂, smoothed by 0.1 eV, has a peak of 4.4 at 11.4 eV."]}, "run_times": {"this_property": ["Our DFT code, HSE06 single point with band energies (44 atoms, 12 k-points, bands at 6 k-points): 10 min on 16 vCPUs (AMD EPYC).", "Our DFT code, r²SCAN single point with independent-particle optics (44 atoms, 36 k-points, 18-point k-mesh for the optics, 311 bands, k·p interpolation between the k-points): 80 s on 16 vCPUs (AMD EPYC).", "Our DFT code, r²SCAN single point with independent-particle optics (44 atoms, 36 k-points, 1 k-point for the optics, 124 empty bands): 35 s on 16 vCPUs (AMD EPYC).", "Together these used 3.2 vCPU-hours."]}}